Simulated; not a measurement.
{"formula": "Y5Ni2Se2", "space_group": "Cmce", "property": "relaxed structure and formation energy", "method": {"name": "r²SCAN", "program": "dft", "known_error": "On compounds other than oxides and halides in our tests, it missed measured formation enthalpies by 0.06 eV per atom and volumes by 1.6% on average. Its competing phases and elements may have used any of our builds. Put on one zero, their energies agreed within 0.13 meV per atom in nine of ten, but about one magnetic run in fifty ended in another state."}, "notes": ["A learned potential took the relaxation's first steps, and DFT finished it. No distortion of lower symmetry was looked for, except any that an order of spins or orbitals brings, so the crystal may be unstable against one.", "The hull is built from a list of measured and predicted phases of these elements, in the same method. Most of those were relaxed by a learned potential and then loosely by DFT, which in a few left the potential's cell as it was.", "In our tests the cohesive energies of 22 transition metals missed by 0.4 eV per atom on average, and a compound carries its elements' errors in proportion.", "The states at the Fermi level are averaged over about 0.1 eV.", "A label such as Y1 counts that element's sites, in the structure's order.", "The formation energy is relative to hcp Y (ferromagnetic in r²SCAN, unlike the real metal; the moments lower that metal by about 40 meV per Y atom), ferromagnetic fcc Ni and trigonal Se.", "Our list of phases has no other structure of this formula, so none was compared."], "structure": {"cell": {"a": 14.873, "b": 7.466, "c": 7.468}, "sites": [["Y", "4a", 0, 0, 0], ["Y", "16g", 0.1263, 0.1603, 0.3423], ["Ni", "8f", 0, 0.1322, 0.6306], ["Se", "8d", 0.2044, 0, 0]], "relaxed_in": "r²SCAN", "before_relaxation": {"source": "a calculated one from the Alexandria database", "space_group": "Cmce", "cell": {"a": 14.94, "b": 7.481, "c": 7.487}, "sites": [["Y", "4a", 0, 0, 0], ["Y", "16g", 0.1278, 0.1612, 0.3417], ["Ni", "8f", 0, 0.1318, 0.6289], ["Se", "8d", 0.2041, 0, 0]]}}, "values": {"formation_energy_eV_per_atom": -1.02, "energy_above_hull_meV_per_atom": 76, "cohesive_energy_eV_per_atom": 4.91, "band_gap_eV": 0.0, "states_at_fermi_level_per_eV_per_atom": 0.7, "unenhanced_sommerfeld_coefficient_mJ_per_K2_per_mol_of_atoms": 1.65, "density_g_per_cm3": 5.77, "volume_Å3_per_atom": 23.03, "magnetic_order": "none", "dimensions_of_bonding": 3, "is_polar": false, "nearest_neighbours_Å": {"Ni–Ni": 2.78, "Y–Ni": 2.86, "Y–Se": 3.03}, "neighbours": {"Y1": "4 Ni (2 at 2.91 and 2 at 2.93 Å), 2 Se at 3.04 Å and 8 Y (4 at 3.37 and 4 at 3.39 Å)", "Y2": "3 Ni (1 at 2.86, 1 at 2.89 and 1 at 2.90 Å), 3 Se (2 at 3.03 and 1 at 3.05 Å) and 3 Y (1 at 3.36, 1 at 3.37 and 1 at 3.39 Å)", "Ni": "1 Ni at 2.78 Å and 8 Y at 2.86 to 2.93 Å", "Se": "7 Y (4 at 3.03, 1 at 3.04 and 2 at 3.05 Å)"}, "lowest_mixture_of_other_formulas": [{"formula": "Y6NiSe5", "space_group": "C2/m", "share_of_atoms": 0.533, "formation_energy_eV_per_atom": -1.799, "structure_is_from": "Alexandria"}, {"formula": "YNi", "space_group": "Pnma", "share_of_atoms": 0.244, "formation_energy_eV_per_atom": -0.374, "structure_is_from": "the Materials Project"}, {"formula": "Y3Ni", "space_group": "Pnma", "share_of_atoms": 0.222, "formation_energy_eV_per_atom": -0.206, "structure_is_from": "the Materials Project"}], "energy_above_that_mixture_meV_per_atom": 76}, "notes_on_the_results": {"notes": ["Through its 2 Se, Y1 shares corners with 12 Y (Y–Se–Y 67 to 146°). Through its 3 Se, Y2 shares edges with 2 Y, and corners with 14 Y (Y–Se–Y 67 to 146°). That count leaves out Ni.", "No lower state came from starting with parallel or opposed spins."]}, "run_times": {"relaxation_and_ground_state": ["The learned potential PET-OMat, first guess at the structure, which DFT may not use (18 atoms): 9 s on 4 vCPUs (AMD EPYC).", "r²SCAN single point, 3 runs (18 atoms): from 13 s (90 k-points, light settings) to 17 s (3×3×3 k-mesh, spin-polarised) on 4 vCPUs (AMD EPYC), summing to 44 s.", "r²SCAN single point, 10 runs: from 10 s (18 atoms, 90 k-points, spin-polarised, light settings) to 51 s (36 atoms, 48 k-points, spin-polarised, light settings) on 16 vCPUs, summing to 4.5 min.", "r²SCAN relaxation (18 atoms, 90 k-points, 6 steps): 24 s on 16 vCPUs (Intel Xeon).", "r²SCAN single point with band energies (18 atoms, 144 k-points, bands at 122 k-points): 45 s on 16 vCPUs (Intel Xeon).", "Together these used 95 vCPU-minutes."]}}